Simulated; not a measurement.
{"formula": "Si", "space_group": "Fd-3m", "property": "point defect", "of": {"defect": "Zn on Si's site"}, "method": {"name": "HSE06 supercell at one k-point, with the atoms relaxed from where r²SCAN left them after a search in PBEsol, and corrected for its size, with r²SCAN's changes of energy in a larger supercell of 128 atoms", "program": "VASP 6.6.1, with our DFT code for the band gap and the permittivities, our DFT code for the step to the valence-band top, and pydefect 0.10.1 for the correction", "known_error": "This sort of defect wasn't checked systematically, but donors' levels deeper than 0.1 eV were 0.3 eV from measured ones on average, and anion vacancies' 0.5 eV; those tests had no larger supercell and no relaxation in the hybrid. This method failed a later check on impurities of many sorts, though it would have passed without the cases in Ge. It missed 11 of 52 measured levels, and we allowed at most a fifth. With each missed one put at a band edge, it was off by 17% of the gap on average, and a guess of mid-gap by 24%. That leaves out 54 more, which it hadn't settled or hadn't been run for. Of the 33 in hosts other than Ge it missed 2, and was off by 9%, against that guess's 24%. Any check of this hybrid's levels against measurement, here or in the notes, used r²SCAN's step from the supercell's highest filled level to the valence-band top. None was repeated with the hybrid's own step, which is used here. That step is calculated in our DFT code, and is taken to be the same in VASP."}, "notes": ["Charges from 0 to −2 were calculated, in a supercell of 54 atoms whose images lie 11.5 Å apart. There, at one mean-value k-point, away from Γ, VASP relaxed nine defect structures with PBEsol, and then, with r²SCAN, the best at each charge that the defect held. A relaxation stops, often at its first step in the second functional, once it is predicted to gain under 4 meV more in the first or 8 meV in the second, and that gain is counted. One that runs out of steps may have up to 50 meV left. The size correction (after Kumagai and Oba) uses a static permittivity of 11.7.", "Each charge's spin was chosen at a k-point that splits degenerate levels, and in PBEsol unless another came close there, so a higher one may be the true one. Only the nearest neighbours are listed, so longer bonds may be left out."], "caution": "Some of these results are doubtful; see the notes after them.", "values": {"host_band_gap_eV": 1.15, "stable_charges": [0, -1, -2], "further_charges_may_be_stable": true, "transition_levels": [{"charges": "0/-1", "above_valence_band_eV": null, "below_conduction_band_eV": null}, {"charges": "-1/-2", "above_valence_band_eV": null, "below_conduction_band_eV": null}]}, "structure": {"origin_choice": 2, "cell": {"a": 5.444}, "sites": [["Si", "8a", 0.125, 0.125, 0.125]], "relaxed_in": "r²SCAN", "starting_structure": "a measured one from the Crystallography Open Database"}, "ground_state": {"method": "r²SCAN", "program": "our DFT code", "energy_above_hull_meV_per_atom": 0, "magnetic_order": "none"}, "notes_on_the_results": {"notes": ["VASP then relaxed the perfect cell and three of the defect's structures in HSE06, on the same lattice. The perfect cell's atoms hardly moved. The valence-band top is the perfect cell's highest level, moved by HSE06's own step from its k-point to the true top, and the gap of 1.1 eV is HSE06's by our DFT code. The step from the perfect cell's highest filled level to the valence-band top is 0.23 eV, by two HSE06 runs in our DFT code on r²SCAN's structures: the perfect supercell at its one k-point, and the crystal's own cell on a k-mesh. Having only one k-point shifts that level, usually downwards through the exact exchange, and counting the step from it cancels that error.", "A carrier that is widely spread in r²SCAN isn't shown to be localised in the hybrid. In so small a cell its exchange with itself and the size correction then make its level too deep, so that isn't settled. In our tests such acceptors came out 0.15 to 0.35 eV deeper than measured.", "With r²SCAN, VASP also relaxed the states that are stable or nearly so in a larger supercell, of 128 atoms whose images lie 15.4 Å apart, and corrected them likewise. That changed their energies by +0.05 eV at 0, +0.09 eV at −1 and −0.04 eV at −2. HSE06 wasn't run in that cell, and its energies at those charges are given the same changes. A still larger cell might move a level by up to as much again, either way.", "As the Fermi level rises through the gap, the defect's charge goes from 0 to −1, then −2. (0/−1) isn't settled, and came out 0.40 eV above the valence-band top and 0.75 eV below the conduction-band bottom. (−1/−2) isn't settled, and came out 0.82 eV above the valence-band top and 0.32 eV below the conduction-band bottom. No positive state was found to be stable in the gap.", "Counting from the valence-band top, the study from r²SCAN's energies, in the same gap, has (0/−1) at 0.45 eV; (−1/−2) at 0.66 eV.", "At a charge of −2, it has 4 Si at 2.33 Å, where Si had 4 Si at 2.36 Å. At a charge of −1, with one unpaired electron and 59% of the atoms' spin on two Si and one Zn, it has 4 Si at 2.33 to 2.41 Å, where Si had 4 Si at 2.36 Å. At a charge of 0, with two unpaired electrons and 59% of the atoms' spin on one Zn and three Si, it has 4 Si at 2.36 to 2.47 Å, where Si had 4 Si at 2.36 Å.", "The defect's own relaxation in HSE06 gained 0.04 eV at 0, 0.03 eV at −1 and 0.01 eV at −2.", "The following capture's numbers are only for information, and aren't settled, since its level isn't. At a charge of 0 the defect can capture an electron from the conduction-band bottom, which frees 0.75 eV. The atoms then move, by 1.2 amu^½ Å in mass-weighted distance, and give 0.17 eV to phonons, so the emission peaks at 0.58 eV. By the forces that set off that motion, the phonons' mean energy is 42 meV, and so the Huang–Rhys factor is 4.2. That makes the band 0.20 eV wide at half its height in the cold, and 0.24 eV at 300 K. The two states' parabolas cross 0.48 eV up, which is the classical barrier to capture without light. Any error in HSE06's gap passes into these energies.", "No run was made at a positive charge, since the search stops where PBEsol shows no level of the defect's own for more holes, so such a state isn't ruled out.", "In r²SCAN another spin lay about as low at a charge of 0. The hybrid wasn't run with that spin, so such a charge may be more stable than it seems here.", "The functionals r²SCAN, HSE06 and DD-RSH-CAM agree that this defect can turn negative (an acceptor level), and that it is stable at a charge of 0, −1 and −2. A level counts here however deep it is, and needn't dope the crystal. Further charges may be stable in each. No level has a value in two of them. These results aren't independent: each hybrid starts from r²SCAN's structures and spins and tries no other charge, and r²SCAN takes HSE06's band edges.", "The remaining notes are on the crystal's structure and ground state.", "At its size, the gap in r²SCAN is typically 20 to 40% too narrow, by our tests, and can be under half the real one."]}, "run_times": {"this_property": ["Our DFT code, r²SCAN single point (2 atoms, 6×6×6 k-mesh): 5 s on 4 vCPUs (Intel Xeon).", "Our DFT code, HSE06 single point with band energies (2 atoms, 7×7×7 k-mesh, bands at 3 k-points): 4 s on 16 vCPUs (Intel Xeon).", "Our DFT code, r²SCAN single point with band energies (2 atoms, 432 k-points, bands at 4 k-points): 5 s on 4 vCPUs (Intel Xeon).", "Our DFT code, r²SCAN DFPT Γ-point phonons, permittivity and Born charges with their ground state (2 atoms, 7×7×7 k-mesh, 12×12×12 k-mesh for the density and further k-points of its own for the field's response): 14 s on 4 vCPUs (Intel Xeon).", "pydefect, finite-size charge corrections, 13 runs: 1 to 4 s each on 4 vCPUs, summing to 36 s.", "Our DFT code, HSE06 single point of the perfect supercell for the step to the valence-band top (54 atoms, 1 k-point): 28 s on 16 vCPUs (Intel Xeon).", "Our DFT code, HSE06 single point with band edges for the step to the valence-band top (2 atoms, 576 k-points): 12 s on 16 vCPUs (Intel Xeon).", "Its runs, timed or not, include those on the perfect crystal, and the semilocal search for the defect's structures."]}}